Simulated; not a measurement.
{"formula": "WPt2Zn", "space_group": "P4/mmm", "property": "relaxed structure and formation energy", "method": {"name": "r²SCAN", "program": "our DFT code", "known_error": "On alloys and other crystals with few anions or none in our tests, it missed measured formation enthalpies by 0.05 eV per atom and volumes by 1.5% on average. Its competing phases and elements may have used any of our builds. Put on one zero, their energies agreed within 0.13 meV per atom in nine of ten, but about one magnetic run in fifty ended in another state."}, "notes": ["A learned potential took the relaxation's first steps, and DFT finished it. No distortion of lower symmetry was looked for, except any that an order of spins or orbitals brings, so the crystal may be unstable against one.", "The values with spin–orbit coupling rest on a further run, with no atom moved. All the others leave it out. In our tests on six compounds, our DFT code and VASP differed by 0.01 eV per atom on average in the coupling's effect on the formation energy.", "The hull is built from a list of measured and predicted phases of these elements, in the same method. Most of those were relaxed by a learned potential and then loosely by DFT, which in a few left the potential's cell as it was.", "In our tests the cohesive energies of 22 transition metals missed by 0.4 eV per atom on average, and a compound carries its elements' errors in proportion.", "The states at the Fermi level are averaged over about 0.1 eV.", "The formation energy is relative to bcc W, fcc Pt and hcp Zn.", "Our list of phases has no other structure of this formula, so none was compared."], "structure": {"cell": {"a": 2.772, "c": 7.69}, "sites": [["W", "1a", 0, 0, 0], ["Pt", "2h", 0.5, 0.5, 0.2532], ["Zn", "1b", 0, 0, 0.5]], "relaxed_in": "r²SCAN", "before_relaxation": {"source": "a calculated one from the Alexandria database", "space_group": "P4/mmm", "cell": {"a": 2.797, "c": 7.745}, "sites": [["W", "1a", 0, 0, 0], ["Pt", "2h", 0.5, 0.5, 0.253], ["Zn", "1b", 0, 0, 0.5]]}}, "values": {"formation_energy_eV_per_atom": -0.41, "energy_above_hull_meV_per_atom": 37, "cohesive_energy_eV_per_atom": 5.61, "band_gap_eV": 0.0, "states_at_fermi_level_per_eV_per_atom": 0.48, "unenhanced_sommerfeld_coefficient_mJ_per_K2_per_mol_of_atoms": 1.13, "density_g_per_cm3": 17.96, "volume_Å3_per_atom": 14.78, "magnetic_order": "none", "formation_energy_with_spin_orbit_eV_per_atom": -0.385, "band_gap_with_spin_orbit_eV": 0.0, "states_at_fermi_level_with_spin_orbit_per_eV_per_atom": 0.46, "dimensions_of_bonding": 3, "is_polar": false, "nearest_neighbours_Å": {"Pt–Zn": 2.73, "W–Pt": 2.76}, "neighbours": {"W": "8 Pt at 2.76 Å and 4 W at 2.77 Å [cuboctahedron]", "Pt": "4 Zn at 2.73 Å, 4 W at 2.76 Å and 4 Pt at 2.77 Å [cuboctahedron]", "Zn": "8 Pt at 2.73 Å and 4 Zn at 2.77 Å [cuboctahedron]"}, "shortest_distances_of_other_pairs_Å": {"W–Zn": 3.84}, "lowest_mixture_of_other_formulas": [{"formula": "PtZn", "space_group": "P4/mmm", "share_of_atoms": 0.5, "formation_energy_eV_per_atom": -0.632, "structure_is_from": "the Materials Project"}, {"formula": "WPt2", "space_group": "Immm", "share_of_atoms": 0.375, "formation_energy_eV_per_atom": -0.348, "structure_is_from": "the Materials Project"}, {"formula": "W", "share_of_atoms": 0.125}], "energy_above_that_mixture_meV_per_atom": 37}, "notes_on_the_results": {"notes": ["No lower state came from starting with parallel or opposed spins."]}, "run_times": {"relaxation_and_ground_state": ["The learned potential PET-MAD, first guess at the structure, which DFT may not use (4 atoms): 15 s on 4 vCPUs (AMD EPYC).", "Our DFT code, r²SCAN single point, 11 runs: from 7 s (4 atoms, 588 k-points, light settings) to 23 s (8 atoms, 400 k-points, spin-polarised, light settings) on 4 vCPUs (AMD EPYC), summing to 2.0 min.", "Our DFT code, r²SCAN relaxation (4 atoms, 845 k-points, 6 steps): 11 s on 4 vCPUs (AMD EPYC).", "Our DFT code, r²SCAN relaxation (4 atoms, 3,468 k-points, 5 steps): 12 s on 16 vCPUs (AMD EPYC).", "Our DFT code, r²SCAN single point with band energies (4 atoms, 726 k-points, bands at 333 k-points): 11 s on 4 vCPUs (AMD EPYC).", "Our DFT code, r²SCAN single point with density of states (4 atoms, 2,250 k-points): 16 s on 4 vCPUs (AMD EPYC).", "Our DFT code, r²SCAN+SOC single point with density of states (4 atoms, 2,250 k-points): 16 s on 16 vCPUs (AMD EPYC).", "Together these used 19 vCPU-minutes."]}}